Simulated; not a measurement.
{"formula": "Y4GeO8", "space_group": "Pnma", "property": "point defect", "of": {"defect": "Al on Ge's site"}, "method": {"name": "r²SCAN supercell at one k-point, searched from several starting structures in PBEsol, relaxed in VASP, given its energies by single points in our DFT code, corrected for its size, and set against HSE06's band edges", "program": "VASP 6.6.1 for the supercells' structures, with our DFT code for their energies, our DFT code for the band edges and the permittivity, and pydefect 0.10.1 for the correction", "known_error": "Twenty-four acceptors' levels were 0.26 eV from measured ones on average, and mostly too deep; formation energies were 0.5 eV off for Schottky and Frenkel pairs, nearly all in halides, and a like calculation of neutral oxygen vacancies was 0.8 eV off. All those tests but the oxygen vacancies' had VASP's energies for the supercells, and not our DFT code's. The cells weren't relaxed again in our DFT code, which would usually change the energies only slightly."}, "notes": ["Charges from +1 to −1 were calculated, in a supercell of 104 atoms whose images lie 8.9 Å apart. There, at one mean-value k-point, away from Γ, VASP relaxed nine defect structures with PBEsol, and then, with r²SCAN, the best at each charge that the defect held. A relaxation stops, often at its first step in the second functional, once it is predicted to gain under 4 meV more in the first or 8 meV in the second, and that gain is counted. One that runs out of steps may have up to 50 meV left. The size correction (after Kumagai and Oba) uses a static permittivity of 11.3 to 15.3 by axis.", "The remaining notes are on the crystal's structure and ground state.", "The gap in r²SCAN is typically 20 to 30% too narrow, by our tests."], "caution": "Some of these results are doubtful; see the notes after them.", "structure": {"cell": {"a": 18.201, "b": 7.098, "c": 5.438}, "sites": [["Y", "4c", 0.0202, 0.25, 0.0251], ["Y", "4c", 0.2157, 0.25, 0.0289], ["Y", "8d", 0.0975, 0.0067, 0.531], ["Ge", "4c", 0.3205, 0.25, 0.491], ["O", "4c", 0.1215, 0.25, 0.2767], ["O", "4c", 0.1214, 0.25, 0.7764], ["O", "4c", 0.3356, 0.25, 0.8132], ["O", "4c", 0.4016, 0.25, 0.3114], ["O", "8d", 0.0095, 0.5258, 0.2575], ["O", "8d", 0.2261, 0.5557, 0.8645]], "relaxed_in": "r²SCAN", "starting_structure": "a guess, made by putting other elements into another crystal's structure, and relaxing or resizing it with learned potentials"}, "values": {"host_band_gap_eV": 5.0, "stable_charges": [-1], "further_charges_may_be_stable": true, "transition_levels": [], "formation_energy_with_fermi_level_at_valence_band_top_eV": {"-1": 2.45}, "formation_energy_with_fermi_level_in_mid_gap_eV": -0.05, "growth_for_these_energies": {"favours_the_defect": "most", "chemical_potentials_from_elements_at_0_K_eV": {"Al": -6.86, "Ge": -3.88}, "in_equilibrium_with": ["O₂ gas at 1000 K and 1 bar", "solid Y₂O₃ from the Materials Project", "solid YAlO₃ from the Materials Project"]}}, "ground_state": {"method": "r²SCAN", "program": "our DFT code", "energy_above_hull_meV_per_atom": 0, "magnetic_order": "none"}, "notes_on_the_results": {"notes": ["Aligned by the mean electrostatic potential, HSE06's valence-band top lies 0.72 eV below r²SCAN's, and its conduction-band bottom 0.29 eV above r²SCAN's, whose gap is 3.99 eV with the supercell's settings. Unless it is said below, a deep level stays put while those edges move, so its depth changes by that edge's shift.", "The formation energies and levels are from single points in our DFT code with r²SCAN, at the same k-point, on the structures that VASP relaxed: the perfect cell's and the defect's at charges of +1, 0 and −1, and also as the trapped hole distorts it. The elements' energies are our DFT code's too, as the chemical potentials are. The structures, the spins, the orbitals that decide which states count and the relaxation that follows a capture are VASP's. So are r²SCAN's own gap and band edges above, and the energy by which the perfect crystal traps a carrier, which therefore compares only roughly with the energies here.", "It isn't known whether the defect can turn positive.", "At a charge of −1, it has 4 O at 1.77 Å, where Ge had 4 O at 1.77 Å. At a charge of 0 the defect has the localised hole. 68% of its orbital is on one O, with 14% on another O nearby. The first O's bond to Al, of 1.77 Å, lengthens by 0.03 Å, and its 3 bonds to Y, of 2.30 to 2.84 Å, lengthen by between 0.10 and 0.18 Å.", "At a charge of +1 it or the atoms near it can rearrange, but the best such structure that was found misses being stable by 0.63 eV where it comes nearest: it has 4 O at 1.70 to 1.82 Å, where Ge had 4 O at 1.77 Å, and lies 0.4 Å off the site, and 2 O atoms have moved 0.7 Å off their sites, and two O have formed a bond of 1.55 Å.", "The following capture's numbers are only for information, and aren't settled, since the energy of one of its two charges isn't. At a charge of 0 the defect can capture an electron from the conduction-band bottom, which frees 4.21 eV. The atoms then move, by 2.8 amu^½ Å in mass-weighted distance, and give 1.13 eV to phonons, so the emission peaks at 3.08 eV. Of that relaxation, 0.24 eV is the correction for the cell's size, mostly for the ions' polarisation beyond it. The motion and its forces are only those within the cell. By the forces that set off that motion, the phonons' mean energy is 58 meV, and so the Huang–Rhys factor is 20. That makes the band 0.60 eV wide at half its height in the cold, and 0.67 eV at 300 K. The two states' parabolas cross 2.1 eV up, which is the classical barrier to capture without light. Any error in HSE06's gap passes into these energies.", "A hole traps itself beside it by 0.80 eV, and in the perfect crystal by 0.85 eV, both by VASP, so the defect hardly binds it, and the energy and levels at a charge of 0 aren't counted.", "These numbers aren't settled, and are only for information. With the Fermi level at the valence-band top, the formation energy came out at 2.29 eV at a charge of +1 and 1.66 eV at 0. A localised carrier's energy is from an orbital of the distorted cell without it, and moves with its band edge from r²SCAN to HSE06. Counted from the valence-band top, the runs put the level (0/−1) at 0.79 eV.", "O₂ is taken as no richer than at 1000 K and 1 bar, and all else is at 0 K. With the Fermi level less than 2.55 eV below the conduction-band bottom its energy is below zero, so it would form until it had pushed the Fermi level back.", "Only the nearest neighbours are listed, so longer bonds may be left out. HSE06 often makes so wide a gap too narrow, by a few tenths of an eV or, in the widest, by over 2 eV, so levels may lie further from one edge or both than is given, and one just inside the true gap may be missed. The edges' error also passes into the formation energies of charged states, and of those with a shallow or localised carrier."]}, "run_times": {"this_property": ["Our DFT code, r²SCAN single point (52 atoms, 16 k-points): 28 s on 4 vCPUs (Intel Xeon).", "Our DFT code, HSE06 single point with band energies (52 atoms, 12 k-points, bands at 1 k-point): 2.0 min on 32 vCPUs (AMD EPYC).", "Our DFT code, r²SCAN single point with band energies (52 atoms, 24 k-points, bands at 4 k-points): 14 s on 16 vCPUs (AMD EPYC).", "Our DFT code, r²SCAN DFPT Γ-point phonons, permittivity and Born charges with their ground state (52 atoms, 16 k-points, further k-points of its own for the field's response): 5.3 min on 16 vCPUs (Intel Xeon).", "pydefect, finite-size charge corrections, 17 runs: 2 to 8 s each on 4 vCPUs, summing to 65 s.", "Our DFT code, r²SCAN single point, 5 runs (104 atoms, 1 k-point): from 34 s to 4.4 min (both of those: charged cell) on 4 vCPUs (Intel Xeon), summing to 12 min.", "Our DFT code, r²SCAN single point with band energies (52 atoms, 24 k-points, bands at 12 k-points): 3.2 min on 4 vCPUs (Intel Xeon).", "Its runs, timed or not, include those on the perfect crystal, and any on an element, but not those behind its hull of competing phases."]}}